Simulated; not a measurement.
{"formula": "Ca6Pd2Ga", "space_group": "Immm", "property": "relaxed structure and formation energy", "method": {"name": "r²SCAN", "program": "dft", "known_error": "On alloys and other crystals with few anions or none in our tests, it missed measured formation enthalpies by 0.05 eV per atom and volumes by 1.5% on average. Its competing phases and elements may have used any of our builds. Put on one zero, their energies agreed within 0.13 meV per atom in nine of ten, but about one magnetic run in fifty ended in another state."}, "notes": ["A learned potential took the relaxation's first steps, and DFT finished it. No distortion of lower symmetry was looked for, except any that an order of spins or orbitals brings, so the crystal may be unstable against one.", "The hull is built from a list of measured and predicted phases of these elements, in the same method. Most of those were relaxed by a learned potential and then loosely by DFT, which in a few left the potential's cell as it was.", "In our tests the cohesive energies of 22 transition metals missed by 0.4 eV per atom on average, and a compound carries its elements' errors in proportion.", "The states at the Fermi level are averaged over about 0.1 eV.", "A label such as Ca1 counts that element's sites, in the structure's order.", "The formation energy is relative to fcc Ca, fcc Pd (ferromagnetic in r²SCAN, unlike the real metal; the moments lower that metal by about 10 meV per Pd atom) and α-Ga.", "Our list of phases has no other structure of this formula, so none was compared."], "caution": "Some of these results are doubtful; see the notes after them.", "structure": {"cell": {"a": 9.607, "b": 9.806, "c": 10.91}, "sites": [["Ca", "8l", 0, 0.3125, 0.2454], ["Ca", "8m", 0.1828, 0, 0.1588], ["Ca", "8n", 0.2878, 0.3243, 0], ["Pd", "4g", 0, 0.1989, 0], ["Pd", "4i", 0, 0, 0.3705], ["Ga", "2b", 0, 0.5, 0.5], ["Ga", "2d", 0.5, 0, 0.5]], "relaxed_in": "r²SCAN", "before_relaxation": {"source": "a calculated one from the Alexandria database", "space_group": "Immm", "cell": {"a": 9.644, "b": 9.791, "c": 10.964}, "sites": [["Ca", "8l", 0, 0.3094, 0.243], ["Ca", "8m", 0.1887, 0, 0.1626], ["Ca", "8n", 0.2868, 0.3224, 0], ["Pd", "4g", 0, 0.1778, 0], ["Pd", "4i", 0, 0, 0.37], ["Ga", "2b", 0, 0.5, 0.5], ["Ga", "2d", 0.5, 0, 0.5]]}}, "values": {"formation_energy_eV_per_atom": -0.462, "energy_above_hull_meV_per_atom": 44, "cohesive_energy_eV_per_atom": 3.08, "band_gap_eV": 0.0, "states_at_fermi_level_per_eV_per_atom": 0.58, "unenhanced_sommerfeld_coefficient_mJ_per_K2_per_mol_of_atoms": 1.36, "density_g_per_cm3": 3.38, "volume_Å3_per_atom": 28.55, "magnetic_order": "ferromagnetic", "kind_of_order_is_decided_in_this_method": true, "net_moment_μB_per_formula_unit": 0.7, "dimensions_of_bonding": 3, "is_polar": false, "nearest_neighbours_Å": {"Pd–Pd": 2.83, "Ca–Pd": 2.9, "Pd–Ga": 2.95, "Ca–Ga": 3.25}, "neighbours": {"Ca1": "2 Pd at 2.90 and 3.35 Å, 2 Ga at 3.25 and 3.33 Å and 9 Ca at 3.66 to 3.85 Å", "Ca2": "3 Pd (1 at 2.90 and 2 at 3.15 Å), 8 Ca at 3.47 to 3.76 Å and 1 Ga at 3.51 Å", "Ca3": "3 Pd (2 at 3.02 and 1 at 3.03 Å), 2 Ga at 3.26 and 3.78 Å and 7 Ca at 3.45 to 3.85 Å", "Pd1": "8 Ca (2 at 2.90, 2 at 3.03 and 4 at 3.15 Å) and 1 Ga at 2.95 Å", "Pd2": "1 Pd at 2.83 Å and 8 Ca (2 at 2.90, 4 at 3.02 and 2 at 3.35 Å)", "Ga1": "12 Ca (4 at 3.33, 4 at 3.51 and 4 at 3.78 Å) [icosahedron]", "Ga2": "2 Pd at 2.95 Å (180° apart) and 8 Ca (4 at 3.25 and 4 at 3.26 Å)"}, "lowest_mixture_of_other_formulas": [{"formula": "Ca5Pd2Ga", "space_group": "I4/mcm", "share_of_atoms": 0.54, "formation_energy_eV_per_atom": -0.56, "structure_is_from": "Alexandria"}, {"formula": "Ca5Pd2", "space_group": "C2/c", "share_of_atoms": 0.306, "formation_energy_eV_per_atom": -0.484, "structure_is_from": "the Materials Project"}, {"formula": "Ca28Ga11", "space_group": "Imm2", "share_of_atoms": 0.155, "formation_energy_eV_per_atom": -0.362, "structure_is_from": "the Materials Project"}], "energy_above_that_mixture_meV_per_atom": 44}, "notes_on_the_results": {"notes": ["DFT often gives a metal weak moments that the real one lacks, so this one's may not be real."]}, "run_times": {"relaxation_and_ground_state": ["The learned potential PET-MAD, first guess at the structure, which DFT may not use (18 atoms): 30 s on 4 vCPUs (AMD EPYC).", "r²SCAN single point, 2 runs (18 atoms): 27 s (72 k-points, light settings) and 92 s (3×3×3 k-mesh, spin-polarised) on 4 vCPUs (Intel Xeon).", "r²SCAN single point, 9 runs: from 12 s (18 atoms, 192 k-points) to 3.3 min (36 atoms, 36 k-points, spin-polarised, light settings) on 16 vCPUs (AMD EPYC), summing to 8.1 min.", "r²SCAN relaxation (18 atoms, 96 k-points, spin-polarised, 7 steps): 2.8 min on 16 vCPUs (Intel Xeon).", "r²SCAN single point with band energies (18 atoms, 192 k-points, bands at 95 k-points, spin-polarised): 59 s on 16 vCPUs (AMD EPYC).", "Together these used 3.3 vCPU-hours."]}}